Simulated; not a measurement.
{"step": "AlH(CH3)2* → AlH(CH3)* + CH3*", "covered_by": "Al*, 16 in the cell, or 15.8 a nm²", "face": "RhAl(110)", "about": "Part of a network of reactions for the thermal atomic layer deposition of RhAl on itself. The slab was cut from the crystal at rev-vdW-DF2's lattice (a = 2.990 Å), and is 6.4 Å thick, with its lowest 50% of atoms held and Al and Rh outermost. In rev-vdW-DF2 it had the lowest surface energy of 8 endings of 5 low-index faces that aren't polar, each in its smallest cell, at chemical potentials midway between those of the film's equilibria with its two neighbouring solids. In rev-vdW-DF2's tests of this slab with Cl, CO and an adatom, a finer k-mesh than the energies' moved an energy of adsorption by up to 0.04 eV (2.3%), a wider cell (where the site was the same) by 0.009 eV (0.5%), and more held layers by 0.06 eV (3.7%), where the percentages are of those energies' mean size.", "method": "Plane-wave PAW DFT in our DFT code. rev-vdW-DF2 made the structures and vibrations, from starts that learned potentials proposed, and r²SCAN+rVV10, optB88-vdW and RPBE are single points on those structures. optB88-vdW is close kin to rev-vdW-DF2, so their agreement shows little. RPBE has no dispersion, so it binds large fragments too weakly, to the slab and to each other. A star marks what is adsorbed. Energies are electronic, with no zero-point energy unless they say so. PET-MAD ran with D3 dispersion. The slab is Al32Rh32, with its lowest 32 atoms held, in a cell of 1.01 nm² by 27.5 Å, with a dipole correction. Its k-mesh is 2×2 shifted for structures and 3×3 for energies, which are extrapolated from a Gaussian smearing of 0.2 eV. Each energy had a search for lower electronic states. rev-vdW-DF2's also tested for a magnet, and the other methods have spin only where it found one. In a bond or a structure the slab's atoms are marked (s) and the layer's (l), and z is from the slab's highest atom under the layer alone. Atoms count as bonded within 1.22 times the sum of their covalent radii plus 0.1 Å, and hollows of different stacking aren't told apart. Wavenumbers are with the slab held still, so by the reduced mass the stretch of a bond to one of its atoms is too low, by up to about half where that atom is much the lighter. The layer is held still too, so the stretch of a heavy atom's bond to one of its light atoms can be several times too low. The layer serves as the surface. Its atoms stay near their places in the lowest arrangement found in which all touch the slab, and none of the slab's moves by over about 1.8 Å. Each energy is taken against that layer alone. Whatever the equation names is added to the whole layer. Whether such a layer would form, or last at a process's temperature, isn't tested here. Each reactant and product is at its lowest found, in a cell of its own with the whole layer.", "the_layer_alone_in_rev-vdW-DF2": {"copies_by_their_bonds": {"Al to 1 Al and 1 Rh": 4, "Al to 1 Al and 2 Rh": 4, "Al to 2 Al and 1 Rh": 4, "Al to 2 Al": 2, "Al to 2 Al and 2 Rh": 2}, "contacts_of_bonding_length_between_copies": {"Al–Al": 48}}, "search": "The learned potential PET-MAD began 18 scans and 40 guesses with the bonds half made, and refined the lowest. DFT tried 2 of its lowest paths, and a lower one may exist. Moves between sites are taken to be faster than the step.", "known_errors": ["Against 15 barriers of small molecules on Ru, Rh, Ir and NiAl, derived from measurements (three are those of functionals that match molecular beams, one of them RPBE), the mean absolute error was 0.41 eV (46% of the mean size) in rev-vdW-DF2, 0.50 (55%) in r²SCAN+rVV10, 0.35 (39%) in optB88-vdW and 0.16 (18%) in RPBE. On average rev-vdW-DF2 put the 7 from the gas 0.56 eV (77%) too low, the 5 splittings on the surface 0.29 eV (31%) too low and the 3 recombinations 0.28 eV (22%) too high. In rev-vdW-DF2, 29 differences between them of over 0.2 eV (0.87 on average) were 58% off, and 86% had the right sign. So rev-vdW-DF2 missed our pass mark (0.2 eV and 25%, with differences under 50% off and 85% right in sign). RPBE met it. Trends between faces are barely tested. No measured case had a halogen, a precursor or a large ligand, or was on Mo or a silicide.", "In all 26 whole reactions that were checked against tabulated enthalpies (of metal halides, carbonyls and RuO₄), all four methods put the way from the gaseous precursor to the film too far uphill, by a mean 1.6 to 1.9 eV a molecule (47% to 57% of the mean size). Their spread doesn't show this error, and how it's shared among the steps is unknown.", "That check is of clean faces. Among spectators only two values were checked, water's binding among O on Ru and CO's barrier to burning among O on Rh (with 0.44 of a layer, against the measured 0.5), and the mean absolute error was 0.18 eV (20% of the mean size) in rev-vdW-DF2, 0.33 (37%) in r²SCAN+rVV10, 0.18 (21%) in optB88-vdW and 0.27 (30%) in RPBE. These are too few for a pass.", "A lower arrangement may exist. A fragment that is no step's reactant has seldom had such a start.", "Of 161 random states and tops on covered faces, a search twice as long from another seed found one lower by over 0.1 eV for 29 (18%), by 1.12 eV at most, and only a higher one for 25. It found one for 1 of the 2 that had none.", "In 14 random cases with no spin in the narrower cells, VASP's r²SCAN+rVV10 gave the saddles' heights over their two ends within 0.008 eV of this program's on average (1.0% of their mean size), and 0.04 eV at worst."], "outcome": "The top is a saddle that was converged on DFT's forces, with a negative curvature along its mode. DFT relaxations from its two sides gave the structures before and after it. Those could stop at 0.05 eV/Å, so either may be a shelf and no true minimum.", "top_above_the_reactants_eV": {"covered": {"rev-vdW-DF2": 0.02, "r²SCAN+rVV10": 0.17, "optB88-vdW": 0.01, "RPBE": 0.05, "range": "0.16 eV, of values near zero (0.16 eV without RPBE)"}}, "top_above_the_free_molecule_eV": {"covered": {"rev-vdW-DF2": -1.47, "r²SCAN+rVV10": -1.37, "optB88-vdW": -1.54, "RPBE": -0.79, "range": "0.75 eV, 58% of their mean size (0.17 eV without RPBE)", "signs": "agree"}}, "top_above_the_products_eV": {"covered": {"rev-vdW-DF2": 0.18, "r²SCAN+rVV10": 0.12, "optB88-vdW": 0.22, "RPBE": 0.27, "range": "0.15 eV, 76% of their mean size (0.10 eV without RPBE)"}}, "reaction_energy_eV": {"covered": {"rev-vdW-DF2": -0.16, "r²SCAN+rVV10": 0.05, "optB88-vdW": -0.2, "RPBE": -0.22, "range": "0.27 eV, 171% of their mean size (0.25 eV without RPBE)", "signs": "differ"}, "clean": {"rev-vdW-DF2": -0.19, "r²SCAN+rVV10": -0.35, "optB88-vdW": -0.06, "RPBE": -0.05}}, "rates": {"about": "By transition-state theory, at kT/h over the highest in free energy of the top and the two sides, with no tunnelling, diffusion or count of equivalent paths. Where two fragments meet, a constant is per site, and is to be multiplied by both coverages. The adsorbate's atoms vibrate harmonically on a rigid slab, with imaginary modes and those under 50 cm⁻¹ raised to that, which understates the entropy of what is loosely bound. They leave out the layer's own vibrations and the entropy of its arrangements.", "°C": [200, 300, 400], "forward": {"rev-vdW-DF2_zero_point_change_to_the_top_eV": -0.02, "rev-vdW-DF2_prefactor_over_the_top_at_300_°C_per_s": "2.3e+12", "log10_rate_constant_per_s": {"rev-vdW-DF2": [12.3, 12.4, 12.4], "r²SCAN+rVV10": [10.7, 11.0, 11.2], "optB88-vdW": [12.4, 12.4, 12.4], "RPBE": [12.0, 12.1, 12.2], "range": [1.7, 1.4, 1.2], "range_without_RPBE": [1.7, 1.4, 1.2]}}, "backward": {"rev-vdW-DF2_zero_point_change_to_the_top_eV": 0.0, "rev-vdW-DF2_prefactor_over_the_top_at_300_°C_per_s": "1.0e+12", "log10_rate_constant_per_s": {"rev-vdW-DF2": [10.1, 10.4, 10.7], "r²SCAN+rVV10": [10.7, 10.9, 11.1], "optB88-vdW": [9.7, 10.1, 10.4], "RPBE": [9.1, 9.6, 10.0], "range": [1.6, 1.3, 1.1], "range_without_RPBE": [1.0, 0.8, 0.7]}}, "from_the_gas": {"about": "Of an ideal gas that is trapped at every collision, and then either leaves or takes this step, on 15 sites a nm².", "collisions_per_site_and_s_at_10_Pa": [11000.0, 9600.0, 8900.0], "log10_chance_per_collision": {"rev-vdW-DF2": [0.0, 0.0, 0.0], "r²SCAN+rVV10": [0.0, 0.0, 0.0], "optB88-vdW": [0.0, 0.0, 0.0], "RPBE": [0.0, 0.0, -0.1], "range": [0.0, 0.0, 0.1], "range_without_RPBE": [0.0, 0.0, 0.0]}}}, "in_rev-vdW-DF2": {"apart": {"AlH(CH3)2*": "Al to 2 Al; H to 1 Al", "AlH(CH3)*": "Al to 4 Al; H to 1 Al", "CH3*": "C to 1 Al"}, "along_the_path": {"before": {"eV_against_the_top_on_the_structures_mesh": -0.11, "parting_Al1–C6_Å": 2.13, "bonded": "Al to 3 Al; C to 1 Al; H to 1 Al"}, "top": {"eV_against_the_top_on_the_structures_mesh": 0.0, "parting_Al1–C6_Å": 2.68, "bonded": "Al to 3 Al; C to 1 Al; H to 1 Al"}, "after": {"eV_against_the_top_on_the_structures_mesh": -0.26, "parting_Al1–C6_Å": 3.97, "bonded": "Al to 4 Al; C to 1 Al; H to 1 Al"}}, "at_the_top": {"bonds_to_the_slab_Å": {"Al1–Al(l)": [2.58, 2.71, 2.88], "C6–Al(l)": [2.04], "H10–Al(l)": [1.77]}, "own_bonds_Å": {"Al1–C2": 1.96, "Al1–H10": 1.78}, "bader_charge_e": -1.22, "bader_charges_e": {"Al1": 1.07, "C2": -0.72, "C6": -0.79}, "work_function_eV": {"the_layer_alone": 4.21, "with_it": 3.92}, "wavenumbers_cm-1": "106i 58 82 96 112 132 154 167 215 428 512 576 625 637 650 657 1141 1168 1172 1241 1386 1392 1394 1405 2900 2934 2961 3012 3013 3018", "structure_Å": "Al1 0.00 0.00 4.41; C2 0.99 -0.77 5.92; H3 0.98 -1.87 5.88; H4 0.54 -0.45 6.88; H5 2.03 -0.43 5.91; C6 -2.40 -0.63 5.41; H7 -1.93 -1.51 5.87; H8 -3.48 -0.69 5.65; H9 -2.06 0.29 5.92; H10 -0.45 1.68 4.79; Al(l) -2.60 -0.70 3.38; Al(l) -0.30 -0.15 1.85; Al(l) -0.61 2.32 3.15"}}, "notes": ["The clean face's top is no saddle."], "doubts": ["Some of these results are doubtful; see the notes after them."], "notes_on_the_results": {"doubts": ["AlH(CH3)2* on the clean face is 0.44 eV higher in rev-vdW-DF2 in the lowest pose found with no bond past the usual limit.", "AlH(CH3)* moves distant atoms of the slab or the layer by up to 0.66 Å, so its energy may include a change of the face itself.", "In rev-vdW-DF2 1 of 5 starts of AlH(CH3)* didn't stay as they were. The lowest of those moved an atom of the surface by 1.6 Å, 0.08 eV below the given state, which may be short-lived.", "AlH(CH3)* on the clean face is 0.62 eV higher in rev-vdW-DF2 in the lowest pose found with no bond past the usual limit.", "CH3* moves an atom of the slab or the layer by 0.95 Å, so it doesn't simply lie on the face as that was cut.", "The top moves distant atoms of the slab or the layer by up to 0.77 Å, so its energy may include a change of the face itself."]}, "run_times": ["a search for a fragment's layers with the learned potential PET-MAD (84 atoms): 952 s on 16 vCPUs (AMD EPYC).", "anneals by molecular dynamics, and relaxations with a learned potential, and not DFT (80 atoms): 127 s on one shared H100.", "relaxations with a learned potential, and not DFT (80 atoms): 1 s on one shared H100.", "rev-vdW-DF2 relaxation of a slab in our DFT code, 3 runs (80 atoms): 39 to 60 s each on 16 vCPUs (AMD EPYC).", "rev-vdW-DF2 single point on a slab in our DFT code, with a search for lower electronic states, 4 runs (80 to 90 atoms): 32 to 377 s each on 16 vCPUs (AMD EPYC, Intel Xeon).", "a search for a fragment's poses with the learned potential PET-MAD (90 atoms): 731 s on 16 vCPUs (AMD EPYC).", "a search for a step's saddles with the learned potential PET-MAD (90 atoms): 1,337 s on 16 vCPUs (AMD EPYC).", "rev-vdW-DF2 search for a saddle and its ends in our DFT code, with the learned potential PET-MAD choosing the steps (90 atoms): 677 s on 16 vCPUs (AMD EPYC).", "r²SCAN+rVV10 single point on a slab in our DFT code, with a search for lower electronic states, 2 runs (80 to 90 atoms): 125 to 458 s each on 16 vCPUs (AMD EPYC, Intel Xeon).", "optB88-vdW single point on a slab in our DFT code, with a search for lower electronic states, 2 runs (80 to 90 atoms): 44 to 107 s each on 16 vCPUs (AMD EPYC, Intel Xeon).", "RPBE single point on a slab in our DFT code, with a search for lower electronic states, 2 runs (80 to 90 atoms): 55 to 78 s each on 16 vCPUs (Intel Xeon).", "rev-vdW-DF2 force constants of an adsorbate by finite differences in our DFT code, 2 runs (90 atoms): 365 to 736 s each on 16 vCPUs (AMD EPYC, Intel Xeon)."]}